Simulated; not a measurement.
{"formula": "PuTe2", "space_group": "P4/nmm", "property": "Bader charges", "method": {"name": "r²SCAN+rVV10, with Bader's analysis of the density", "program": "our DFT code", "known_error": "In our tests on over 100 crystals, our DFT code's and VASP's mean charges of an element differed by 0.01 e in the median, and by about 0.3 e at most, in perchlorates, where our DFT code's match a calculation with all the electrons."}, "notes": ["Sites are numbered by element in the order of the structure's list, and are given only where an element's atoms differ by 0.05 e or more.", "A Bader charge is not an oxidation state: in a salt it's usually smaller, and in an alloy it also counts how the atoms share the space.", "Our own script averages the atoms' charges, and gives any maximum of the density on a bond between two like atoms of a non-metal or metalloid to those atoms.", "Electrons between the atoms, as in an electride, count as an atom's unless the density has a maximum there.", "The values leave out spin–orbit coupling.", "The remaining notes are on the crystal's structure and ground state.", "A partly filled 5f shell has several states in r²SCAN, and a calculation can end in one that is up to 0.1 eV per atom above the lowest, with another gap and another ranking of the magnetic orders. In our tests, r²SCAN's volumes for metals with moments on plutonium ran from 6% too small to 10% too large.", "The ground state's moments on plutonium are the spins alone, without the orbital moments that spin–orbit coupling brings. The real moments on plutonium, and their order, may be quite different, and in many such metals they vanish.", "DFT can miss strong correlation in the 5f bands of plutonium, so the real states at the Fermi level may be quite different.", "r²SCAN+rVV10 can give a metal moments that are too large, or that the real one lacks, and can choose the wrong order."], "structure": {"origin_choice": 2, "cell": {"a": 4.446, "c": 9.024}, "sites": [["Pu", "2c", 0.25, 0.25, 0.277], ["Te", "2a", 0.75, 0.25, 0], ["Te", "2c", 0.25, 0.25, 0.6363]], "relaxed_in": "r²SCAN+rVV10", "starting_structure": "a calculated one from the Materials Project"}, "values": {"mean_charges_e": {"Pu": 1.54, "Te": -0.77}, "charges_of_unlike_sites_e": {"Te1": -0.47, "Te2": -1.07}, "mean_basin_volumes_Å3": {"Pu": 22.2, "Te": 33.5}}, "ground_state": {"method": "r²SCAN+rVV10", "program": "our DFT code", "energy_above_hull_meV_per_atom": 0, "magnetic_order": "ferromagnetic"}, "notes_on_the_results": {"notes": ["The remaining notes are on the crystal's structure and ground state.", "An estimate puts this formula's other structure higher. It rests on a stored DFT result in our DFT code's r²SCAN, shifted by a fit to the scale of our DFT code's r²SCAN+rVV10. Only the shift depends on a structure that a learned potential relaxed."]}, "run_times": {"this_property": ["Our DFT code, r²SCAN+rVV10 single point with Bader charges (6 atoms, 864 k-points, spin-polarised): 38 s on 16 vCPUs (AMD EPYC)."]}}